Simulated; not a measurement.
{"formula": "Y4Ir3Ag", "space_group": "R-3m", "property": "optical response and colour of a metal", "method": {"name": "r²SCAN", "program": "dft", "known_error": "In our tests on 21 metals, its reflectance near 633 nm missed the measured one by 4 percentage points in the median, but by 19 to 28 in copper, TiN and AuAl₂, and in an earlier test by 38 in VN."}, "notes": ["The spectrum is that of independent particles, without local fields or spin–orbit coupling. The free electrons' damping isn't calculated, but taken as 0.1 eV. The transitions between bands are smeared by 0.1 eV, and their lifetimes, which would smooth peaks and dips, are left out.", "A reflectance is a flat surface's at normal incidence, and the colour is that of its mirror reflection in daylight. They and ε are means over polarisations. The film is free-standing and has that mean ε, and the sunlight is AM1.5G. The sphere is far smaller than the wavelength, and a value for a range is a mean over photon energy.", "The lowest plasmon is taken as the first energy at which ε₁ rises through zero with an ε₂ under 2, or under 5 if that zero is sharp. The strongest peak of energy loss can lie far higher. Over 8 eV ε₁ often grazes zero, so the plasmon can be many eV wide, and another zero could have counted. Its energy hasn't been tested against measurement."], "values": {"unscreened_plasma_energy_of_free_electrons_eV": 4.57, "polarisation_of_plasmon_and_onset": "none, as they are those of the mean ε", "lowest_plasmon_eV": 10.62, "interband_onset_eV": null, "reflectance_percent": {"450 nm": 35, "550 nm": 51, "633 nm": 58, "650 nm": 59}, "permittivity_at_633_nm": {"ε1": -6.1, "ε2": 13}, "interband_ε2": {"0.5 eV": 43, "0.75 eV": 62, "1 eV": 47, "1.25 eV": 31, "1.5 eV": 18, "2 eV": 12, "3 eV": 8.8, "5 eV": 10}, "plasmonic_quality_−ε1/ε2_at_633_nm": 0.47, "colour_CIELAB": {"L*": 77, "a*": 2, "b*": 17, "C*": 17}, "sunlight_absorbed_by_an_opaque_piece_percent": 40, "daylight_through_a_10_nm_film_percent": 39, "width_of_hyperbolic_range_eV": 0.0, "absorption_of_a_small_sphere_in_water_um2_per_um3": {"400 to 700 nm": 23, "700 to 1350 nm": 5.2}, "mean_interband_ε2_from_800_to_2500_nm": 42}, "structure": {"cell": {"a": 4.883, "c": 24.024}, "sites": [["Y", "6c", 0, 0, 0.1217], ["Y", "6c", 0, 0, 0.3724], ["Ir", "3a", 0, 0, 0], ["Ir", "6c", 0, 0, 0.249], ["Ag", "3b", 0, 0, 0.5]], "relaxed_in": "r²SCAN", "starting_structure": "a guess, made by putting other elements into another crystal's structure, and relaxing or resizing it with learned potentials"}, "ground_state": {"method": "r²SCAN", "program": "dft", "energy_above_hull_meV_per_atom": 0, "magnetic_order": "none"}, "notes_on_the_results": {"notes": ["The free electrons' plasma energy is 4.57 eV (4.5 across c and 4.6 along c). The mean ε₁ first rises through zero at 2.57 eV, but with an ε₂ of 7.7 that is too damped to count as a plasmon. The lowest zero that is sharp, or has little loss, is the plasmon at 10.62 eV.", "Up to 8 eV, the mean ε₂ of the transitions between bands has local peaks of 62 at 0.8 eV and 13 at 4.4 eV. It is already over 1 at 0.3 eV, the lowest energy that is looked at, so no onset is given. A clear window, in which it stays under 1 just above the plasmon, is looked for only where the plasmon lies under 5 eV.", "Between 0.5 and 5 eV, a small sphere of it in water absorbs with its most prominent peak at 2.48 eV, where its cross-section for each volume is 30 μm² per μm³ and ε is −0.71 + 7.7i for the polarisation that absorbs most. By 5 eV that cross-section has risen further, to 51. The sphere's plasmon needs ε₁ near −3.5 and a small ε₂.", "From 2.53 eV to 2.65 eV, ε₁ is negative for one polarisation and positive for another, and that is the widest of several such stretches. But to count as hyperbolic it has to be larger in size than ε₂ in both, and no such range is 0.05 eV wide. Within that stretch it comes nearest at 2.59 eV, where ε is 0.91 + 7.7i across c and −0.92 + 7.6i along c."]}, "run_times": {"this_property": ["r²SCAN single point with independent-particle optics (8 atoms, 392 k-points, 83 empty bands): 23 min on 4 vCPUs (AMD EPYC)."]}}